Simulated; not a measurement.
{"formula": "Ta5Cr4Fe", "space_group": "P4/mmm", "property": "electric field gradients and quadrupole couplings", "method": {"name": "r²SCAN", "program": "dft", "known_error": "In our tests on 74 crystals, none a known magnet or with a U, 83 quadrupole couplings lay typically 10% from the measured ones, but small ones can be far off, and in four salts with nearly degenerate d orbitals Fe's Mössbauer splittings were mostly 1.6 to 3 times too large."}, "notes": ["Spin–orbit coupling is left out, which can move the gradients at and beside Ta. In our tests it moved some heavy elements' by next to nothing, and Bi's in Bi₂Se₃ by over half.", "The gradients are those of the magnetic state, whose order, uneven filling of the orbitals or slight distortion can give a site a gradient or an asymmetry that the structure's symmetry forbids. An NQR line leaves out the hyperfine field of that order, which would split it.", "The remaining notes are on the crystal's structure and ground state.", "r²SCAN puts the magnetic metals Cr, Fe and Co too low in energy beside many of their compounds, so one that has been made can seem unstable, most of all where that element is among its competing phases.", "r²SCAN can give a metal moments that are too large, or that the real one lacks, and can choose the wrong order."], "caution": "Some of these results are doubtful; see the notes after them.", "values": {"sites": null}, "structure": {"cell": {"a": 3.081, "c": 15.47}, "sites": [["Ta", "1a", 0, 0, 0], ["Ta", "2g", 0, 0, 0.2022], ["Ta", "2g", 0, 0, 0.4015], ["Cr", "2h", 0.5, 0.5, 0.1013], ["Cr", "2h", 0.5, 0.5, 0.3021], ["Fe", "1d", 0.5, 0.5, 0.5]], "relaxed_in": "r²SCAN", "starting_structure": "a calculated one from the Alexandria database"}, "ground_state": {"method": "r²SCAN", "program": "dft", "energy_above_hull_meV_per_atom": 66, "magnetic_order": "antiferromagnetic", "kind_of_order_is_decided_in_this_method": false}, "notes_on_the_results": {"notes": ["The gradients are for atoms at rest. Vzz is the tensor's principal value of largest size, in 10²¹ V/m², and η its asymmetry. C_Q is the size of eQVzz/h, for ⁵³Cr, which has spin 3/2 and Q = −150 mb (Stone, IAEA, INDC(NDS)-0833, 2021). A site's number counts its element's sites in the structure's order. None is given as a value, since a gradient at Cr didn't settle.", "The gradient at Cr1 didn't settle, since its Vzz of about +0.14 changes by 0.07 on a coarser mesh of k-points.", "At Cr2, Vzz = +1.03 along c and η = 0, so ⁵³Cr has C_Q = 3.74 MHz and its NQR line at 1.87 MHz. A coarser mesh of k-points changes it by 9%.", "By Löwdin's projections, Cr2's d orbitals hold 5.28 electrons, and dxy + dx²−y² − (dxz + dyz)/2 − dz² is 0.00, with z along the axis of Vzz. These counts move charge from anions to cations, so they compare only between sites with like neighbours, and to about 0.03 electron. A positive imbalance makes Vzz more positive, but uneven p orbitals, which aren't counted, often outweigh it.", "Vzz at other sites: Ta1 −1.45, Ta2 −0.88, Ta3 +2.25, Fe −2.32. Vzz at Ta2 is unsure, since it changes much with the k-points.", "At another element's site that isn't called unsure, a coarser mesh of k-points may change the gradient by up to a quarter, or by 0.04 × 10²¹ V/m² where it is small.", "The remaining notes are on the crystal's structure and ground state.", "The magnetic order is undecided, since the lowest states are too close to rank with confidence."]}, "run_times": {"this_property": ["r²SCAN single point with electric field gradients, 2 runs (20 atoms, spin-polarised): 37 s (288 k-points) and 77 s (900 k-points) on 16 vCPUs (AMD EPYC).", "r²SCAN single point (20 atoms, 288 k-points, spin-polarised): 51 s on 16 vCPUs (AMD EPYC).", "Together these used 44 vCPU-minutes."]}}